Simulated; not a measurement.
{"material": "RuB₂ on InGaP₂(110)", "family": "metallic compounds on III–V and II–VI semiconductors", "design": {"semiconductor": "InGaP2", "face": "(110)", "contact": "RuB2"}, "name": "RuB₂ on InGaP₂(110)", "semiconductor": "InGaP2", "semiconductor_face": "(110)", "contact": "RuB2", "contact_structure": "relaxed from COD 1510818", "contact_space_group": "Pmmn", "spin": "none, so any magnetic order is left out", "terminating_element": null, "segregated_element": null, "method": "Periodic cells of alternating semiconductor and contact, each with two interfaces and its own orientation of the contact, which takes the strain. The learned potential PET-MAD chose each cell's endings and arrangement. Our DFT code then relaxed all but the semiconductor's middle in r²SCAN (PAW, 480 eV). A barrier joins r²SCAN's Fermi level to the bulk's HSE06 band edges through the electrostatic potential in that middle, with spin–orbit coupling in the valence edge. It and the interface energy are means of the cell's two interfaces. The interface energy is against the bulk semiconductor and the strained contact, whose strain energy is the learned potential's, at the chemical potentials given, which are in the middle of any range that is left free, and against the pure element for any added atoms. That with no reservoir has each cell at the potentials that favour it least, of those that the two crystals allow with the difference between the two mixed elements held as given. A relaxation has settled once its forces are under 0.12 eV/Å and the next step promises under 0.03 eV, or once they are under 0.35 eV/Å and two steps have gained under 0.03 eV.", "check_against_measurements": {"summary": "This method failed its comparison with measurements on such contacts. Against 47 published barriers of cleanly laid contacts on III–V crystals, nearly all pure metals and two on an antimony-covered face, it was 0.30 eV off (root mean square), and 0.19 eV too low on average. The difference between two contacts on one crystal was 0.22 eV off, which is worse than the 0.17 eV of predicting none, though the difference between two semiconductors under one metal did beat that. These compounds, the ordered alloys and interface energies are unchecked. So these values are this method's, and aren't known to be a real contact's.", "properties": {}}, "notes": ["with one cell, the barrier is that of the arrangement found, and another search could give a different one", "every interface is clean and at 0 K; the search lets the outer 3 to 4 Å of each crystal mix, which for a reactive metal can take up most or all of the contact, as that may be only 11 Å thick", "the search is short and can miss the lowest arrangement, and the barriers have no image lowering or band bending", "the k-mesh is shifted to leave out the zone's centre, so states at a band's very edge aren't sampled; a negative barrier means that the Fermi level lies in the band, and its size is rough", "VASP supplied the band edges' small steps from the k-mesh to the true extrema, and the spin–orbit shift", "the two mixed elements' chemical potentials differ as the energies of formation of InP and GaP do, or as nearly as the contact allows", "InGaP₂ is an ordered crystal, which stands for the alloy with equal parts"], "electron_barrier_eV": 0.72, "hole_barrier_eV": 1.01, "hse06_band_gap_eV": 1.73, "interface_energy_J_per_m2": 0.72, "interface_energy_with_no_reservoir_J_per_m2": 1.21, "values_are": "means over the cells", "cells_without_a_result": 0, "barrier_standard_error_eV": 0.14, "barrier_standard_error_is": "from the 0.14 eV by which such a contact's cells usually scatter", "chemical_potentials_against_the_elements_eV": {"In": -0.35, "Ga": -0.64, "P": -0.35, "Ru": -0.47, "B": -0.23}, "cells": [{"contact_face": "(010)", "contact_strains_percent": [-0.4, -0.9], "area_angstrom2": 45.7, "formula": "B40Ga12In14P26Ru26", "electron_barrier_eV": 0.72, "hole_barrier_eV": 1.01, "interface_energy_J_per_m2": 0.72, "k_mesh": [4, 4, 1], "largest_force_eV_per_angstrom": 0.078, "relaxation_settled": true, "thickest_mixed_layer_angstrom": 0.0, "contact_atoms": 66, "contact_atoms_over_3.6_angstrom_from_the_semiconductors": 40, "structure_from_the_learned_potential": {"lattice_angstrom": [[4.002, 5.714, 0.0], [-4.002, 5.714, 0.0], [-2.96, 1.414, 39.586]], "species": ["B", "B", "B", "B", "Ru", "Ru", "Ru", "Ru", "B", "B", "B", "B", "B", "B", "B", "B", "Ru", "Ru", "Ru", "Ru", "Ru", "In", "In", "P", "P", "P", "P", "Ga", "Ga", "In", "In", "P", "P", "Ga", "P", "Ga", "P", "P", "In", "P", "In", "Ga", "P", "Ga", "P", "P", "In", "P", "In", "Ga", "P", "Ga", "P", "P", "In", "P", "In", "Ga", "P", "Ga", "P", "P", "P", "In", "In", "Ga", "Ga", "P", "P", "P", "P", "In", "In", "Ru", "Ru", "Ru", "Ru", "Ru", "B", "B", "B", "B", "B", "B", "B", "B", "Ru", "Ru", "Ru", "Ru", "B", "B", "B", "B", "B", "B", "B", "B", "Ru", "Ru", "Ru", "Ru", "B", "B", "B", "B", "B", "B", "B", "B", "Ru", "Ru", "Ru", "Ru", "B", "B", "B", "B"], "cartesian_positions_angstrom": [[-3.062, 4.822, -17.23], [0.944, 4.822, -17.218], [0.956, 1.974, -17.212], [0.954, 7.672, -17.211], [-1.12, 4.82, -16.344], [2.884, 4.821, -16.338], [-1.1, 1.964, -16.304], [-1.1, 7.685, -16.301], [-3.048, 4.818, -15.374], [0.927, 4.82, -15.346], [0.953, 1.979, -15.334], [0.956, 7.662, -15.331], [-1.974, 3.387, -14.915], [-1.974, 6.257, -14.908], [2.023, 3.427, -14.835], [2.028, 6.221, -14.824], [-0.068, 6.26, -14.056], [-0.073, 3.366, -14.05], [0.107, 0.498, -14.025], [0.121, 9.131, -14.014], [1.978, 4.799, -13.14], [-2.021, 7.661, -12.53], [1.987, 7.775, -12.514], [-0.041, 4.84, -12.168], [-0.002, 10.55, -12.148], [2.01, 6.994, -10.04], [-1.993, 7.049, -10.006], [-0.027, 5.713, -9.919], [0.045, 11.434, -9.907], [2.006, 8.544, -8.034], [-1.998, 8.586, -8.007], [-0.008, 4.385, -7.979], [0.016, 10.097, -7.977], [4.002, 5.714, -6.003], [-2.001, 7.021, -6.003], [0.0, 5.714, -6.003], [2.001, 7.021, -6.003], [0.0, 10.119, -4.002], [2.001, 2.857, -4.002], [0.0, 4.406, -4.002], [-2.001, 2.857, -4.002], [4.002, 5.714, -2.001], [-2.001, 7.021, -2.001], [0.0, 5.714, -2.001], [2.001, 7.021, -2.001], [0.0, 10.119, 0.0], [2.001, 2.857, 0.0], [0.0, 4.406, 0.0], [-2.001, 2.857, 0.0], [4.002, 5.714, 2.001], [-2.001, 7.021, 2.001], [0.0, 5.714, 2.001], [2.001, 7.021, 2.001], [0.0, 10.119, 4.002], [2.001, 2.857, 4.002], [0.0, 4.406, 4.002], [-2.001, 2.857, 4.002], [4.002, 5.714, 6.003], [-2.001, 7.021, 6.003], [0.0, 5.714, 6.003], [2.001, 7.021, 6.003], [-0.015, 4.385, 7.979], [0.008, 10.101, 7.982], [-2.004, 8.587, 8.007], [1.996, 8.546, 8.032], [-0.045, 5.718, 9.911], [0.027, 11.423, 9.925], [-2.008, 7.045, 10.003], [1.996, 6.99, 10.032], [-0.001, 4.822, 12.144], [0.04, 10.537, 12.168], [2.009, 7.761, 12.507], [-1.986, 7.645, 12.527], [2.018, 4.781, 13.134], [-0.128, 3.402, 14.008], [-0.111, 6.195, 14.018], [0.07, 9.061, 14.041], [0.066, 0.53, 14.049], [1.971, 6.208, 14.815], [1.974, 3.408, 14.829], [-2.03, 6.239, 14.899], [-2.033, 3.372, 14.906], [-0.958, 1.933, 15.324], [-0.956, 7.676, 15.327], [3.073, 4.806, 15.341], [-0.956, 4.804, 15.37], [1.098, 1.957, 16.295], [1.1, 7.663, 16.297], [1.119, 4.807, 16.332], [-2.882, 4.807, 16.341], [-0.955, 1.942, 17.205], [-0.955, 7.672, 17.205], [3.057, 4.807, 17.214], [-0.94, 4.808, 17.227], [-2.033, 6.244, 17.716], [1.971, 3.38, 17.71], [1.97, 6.235, 17.712], [-2.032, 3.372, 17.716], [-0.088, 6.242, 18.627], [-0.086, 9.09, 18.624], [-0.087, 0.521, 18.626], [-0.087, 3.371, 18.625], [-2.028, 6.236, 19.545], [1.974, 3.376, 19.541], [1.972, 6.234, 19.545], [-2.028, 3.376, 19.543], [-0.93, 4.808, 20.034], [-0.932, 7.665, 20.039], [3.07, 4.805, 20.034], [-0.932, 1.952, 20.037], [-2.874, 4.808, 20.953], [1.127, 1.952, 20.956], [1.128, 4.801, 20.953], [1.128, 7.672, 20.955], [-0.93, 4.81, 21.868], [-0.93, 7.664, 21.87], [3.073, 4.802, 21.864], [-0.929, 1.958, 21.866]]}, "structure_relaxed_in_r2scan": {"lattice_angstrom": [[4.002, 5.714, 0.0], [-4.002, 5.714, 0.0], [-2.976, 1.416, 39.506]], "species": ["B", "B", "B", "B", "Ru", "Ru", "Ru", "Ru", "B", "B", "B", "B", "B", "B", "B", "B", "Ru", "Ru", "Ru", "Ru", "Ru", "In", "In", "P", "P", "P", "P", "Ga", "Ga", "In", "In", "P", "P", "Ga", "P", "Ga", "P", "P", "In", "P", "In", "Ga", "P", "Ga", "P", "P", "In", "P", "In", "Ga", "P", "Ga", "P", "P", "In", "P", "In", "Ga", "P", "Ga", "P", "P", "P", "In", "In", "Ga", "Ga", "P", "P", "P", "P", "In", "In", "Ru", "Ru", "Ru", "Ru", "Ru", "B", "B", "B", "B", "B", "B", "B", "B", "Ru", "Ru", "Ru", "Ru", "B", "B", "B", "B", "B", "B", "B", "B", "Ru", "Ru", "Ru", "Ru", "B", "B", "B", "B", "B", "B", "B", "B", "Ru", "Ru", "Ru", "Ru", "B", "B", "B", "B"], "cartesian_positions_angstrom": [[-3.055, 4.819, -17.162], [0.948, 4.818, -17.163], [0.967, 1.963, -17.166], [0.963, 7.67, -17.166], [-1.123, 4.819, -16.272], [2.89, 4.819, -16.272], [-1.075, 1.97, -16.29], [-1.072, 7.677, -16.279], [-3.034, 4.815, -15.304], [0.925, 4.814, -15.317], [0.981, 1.974, -15.313], [0.986, 7.66, -15.309], [-1.966, 3.375, -14.854], [-1.973, 6.26, -14.851], [2.034, 3.406, -14.816], [2.037, 6.227, -14.815], [-0.038, 6.272, -14.043], [-0.043, 3.328, -14.015], [0.075, 0.516, -14.004], [0.103, 9.1, -13.973], [1.98, 4.785, -13.168], [-1.959, 7.629, -12.493], [2.036, 7.783, -12.471], [-0.082, 4.829, -12.186], [0.032, 10.546, -12.169], [1.988, 6.992, -10.043], [-2.009, 7.05, -10.009], [-0.041, 5.705, -9.928], [0.03, 11.439, -9.906], [1.998, 8.541, -8.037], [-2.007, 8.585, -8.011], [-0.016, 4.387, -7.973], [0.008, 10.098, -7.971], [4.002, 5.714, -6.003], [-2.001, 7.021, -6.003], [0.0, 5.714, -6.003], [2.001, 7.021, -6.003], [0.0, 10.119, -4.002], [2.001, 2.857, -4.002], [0.0, 4.406, -4.002], [-2.001, 2.857, -4.002], [4.002, 5.714, -2.001], [-2.001, 7.021, -2.001], [0.0, 5.714, -2.001], [2.001, 7.021, -2.001], [0.0, 10.119, 0.0], [2.001, 2.857, 0.0], [0.0, 4.406, 0.0], [-2.001, 2.857, 0.0], [4.002, 5.714, 2.001], [-2.001, 7.021, 2.001], [0.0, 5.714, 2.001], [2.001, 7.021, 2.001], [0.0, 10.119, 4.002], [2.001, 2.857, 4.002], [0.0, 4.406, 4.002], [-2.001, 2.857, 4.002], [4.002, 5.714, 6.003], [-2.001, 7.021, 6.003], [0.0, 5.714, 6.003], [2.001, 7.021, 6.003], [-0.007, 4.382, 7.973], [0.018, 10.097, 7.974], [-1.994, 8.58, 8.016], [2.006, 8.536, 8.042], [-0.029, 5.718, 9.914], [0.044, 11.41, 9.934], [-1.991, 7.044, 10.017], [2.016, 6.984, 10.049], [-0.023, 4.822, 12.179], [0.088, 10.533, 12.195], [1.97, 7.769, 12.481], [-2.034, 7.616, 12.504], [2.029, 4.779, 13.179], [-0.095, 3.373, 13.984], [-0.069, 6.218, 14.016], [0.05, 9.033, 14.026], [0.045, 0.549, 14.052], [1.973, 6.215, 14.828], [1.976, 3.395, 14.826], [-2.022, 6.249, 14.862], [-2.027, 3.364, 14.866], [-0.979, 1.935, 15.323], [-0.974, 7.676, 15.323], [3.085, 4.804, 15.329], [-0.961, 4.803, 15.316], [1.08, 1.954, 16.293], [1.081, 7.673, 16.301], [1.12, 4.807, 16.284], [-2.872, 4.806, 16.284], [-0.957, 1.948, 17.18], [-0.959, 7.668, 17.177], [3.061, 4.805, 17.175], [-0.94, 4.805, 17.174], [-2.043, 6.234, 17.679], [1.963, 3.384, 17.68], [1.963, 6.231, 17.678], [-2.039, 3.381, 17.684], [-0.094, 6.242, 18.588], [-0.095, 9.087, 18.592], [-0.097, 0.526, 18.589], [-0.092, 3.372, 18.597], [-2.035, 6.233, 19.511], [1.97, 3.382, 19.518], [1.969, 6.23, 19.515], [-2.035, 3.382, 19.517], [-0.938, 4.811, 20.003], [-0.935, 7.66, 20.002], [3.066, 4.81, 20.007], [-0.934, 1.946, 20.004], [-2.873, 4.803, 20.93], [1.127, 1.955, 20.924], [1.125, 4.8, 20.932], [1.126, 7.666, 20.923], [-0.931, 4.812, 21.838], [-0.93, 7.659, 21.841], [3.074, 4.809, 21.837], [-0.928, 1.949, 21.838]]}}], "notes_on_the_results": {"notes": ["the search could add or remove atoms at the chemical potentials given, as if from a reservoir, and the interface energy includes what that gained; had the two crystals been their only source, with pure elements left over or the alloy's proportions shifted, the same cells would give 1.21 J/m², or less if those elements reacted in turn"]}, "run_times": ["structure search with the learned potential PET-MAD, 4 runs (118 to 200 atoms): 656 to 1,160 s each on 16 vCPUs (AMD EPYC).", "r²SCAN relaxation in our DFT code (118 atoms): 93 s on 16 vCPUs (AMD EPYC).", "r²SCAN single point in our DFT code (118 atoms): 239 s on 16 vCPUs (AMD EPYC)."]}